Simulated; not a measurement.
{"formula": "NH4Sm(C2O4)(SO4)·H2O", "space_group": "P2_1/c", "property": "band gap", "method": {"name": "HSE06, without phonons or spin–orbit coupling", "program": "our DFT code", "known_error": "In our tests on crystals other than halides to which it gave 4 to 6 eV, HSE06 missed 14 measured band gaps by 0.4 eV on average, nearly always too narrow, and 28 edges of absorption by as much, either way."}, "notes": ["Real 4f levels can lie within the gap, and absorb light below it.", "The remaining notes are on the crystal's structure and ground state.", "Sm is calculated as trivalent, with its 4f electrons held in the core, so their moment and levels are left out. Its PAW file is pslibrary's, regenerated with an added f projector that was set by agreement with VASP.", "Sm's empty 4f level may really lie below the conduction band, and narrow the gap."], "values": {"band_gap_eV": 5.24, "gap_type": "direct", "valence_top_at": "Γ", "conduction_bottom_at": "Γ", "least_direct_gap_eV": 5.24}, "structure": {"cell": {"a": 6.602, "b": 8.639, "c": 14.654, "beta": 112.88}, "sites": [["N", "4e", 0.038, 0.1511, 0.3054], ["H", "4e", 0.0337, 0.5915, 0.2592], ["H", "4e", 0.1497, 0.0801, 0.3565], ["H", "4e", 0.0364, 0.0323, 0.9208], ["H", "4e", 0.0825, 0.6823, 0.1691], ["H", "4e", 0.1152, 0.2455, 0.291], ["H", "4e", 0.2708, 0.0286, 0.9195], ["Sm", "4e", 0.3297, 0.2442, 0.5861], ["C", "4e", 0.3649, 0.5331, 0.7322], ["C", "4e", 0.4158, 0.0387, 0.7811], ["S", "4e", 0.2667, 0.6671, 0.0276], ["O", "4e", 0.0567, 0.7398, 0.9636], ["O", "4e", 0.1788, 0.084, 0.9476], ["O", "4e", 0.2171, 0.0489, 0.1704], ["O", "4e", 0.2549, 0.0014, 0.5043], ["O", "4e", 0.2704, 0.129, 0.727], ["O", "4e", 0.3071, 0.6893, 0.1328], ["O", "4e", 0.3494, 0.6072, 0.8024], ["O", "4e", 0.3978, 0.5503, 0.3457], ["O", "4e", 0.4475, 0.7394, 1.0072]], "relaxed_in": "r²SCAN+rVV10", "starting_structure": "a calculated one from the Materials Project"}, "ground_state": {"method": "r²SCAN+rVV10", "program": "our DFT code", "energy_above_hull_meV_per_atom": 13, "band_gap_eV": 3.93, "magnetic_order_without_4f_moments": "none"}, "run_times": {"this_property": ["Our DFT code, HSE06 single point with band energies (80 atoms, 8 k-points, bands at 4 k-points): 7.9 min on 32 vCPUs (Intel Xeon)."]}}